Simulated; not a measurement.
{"formula": "TaW5", "space_group": "Cmmm", "property": "plasma frequency and Fermi velocity", "method": {"name": "r²SCAN", "program": "The DFT code and BoltzTraP2 26.3.1", "known_error": "In our tests on 28 metals, its plasma frequencies missed the measured ones by 13% in the median and were mostly too high, most of all in the magnets Fe and FeSn, at 1.7 and 2.6 times the measured."}, "notes": ["BoltzTraP2 interpolated the bands from 870 irreducible k-points. The sums over the Fermi surface are at 300 K, without spin–orbit coupling. The plasma frequency is Drude's, unscreened. All electrons are taken to have one mean free path λ, which isn't calculated. Correlations that make electrons heavier are left out."], "values": {"plasma_frequency_eV": 6.23, "rms_fermi_velocity_1e5_m_per_s": 8.29, "resistivity_times_mean_free_path_1e-16_ohm_m2": 11.7, "lowest_plasma_frequency_eV": 6.11, "highest_plasma_frequency_eV": 6.31, "resistivity_times_mean_free_path_along_best_axis_1e-16_ohm_m2": 11.3, "resistivity_times_mean_free_path_along_worst_axis_1e-16_ohm_m2": 12.5}, "structure": {"cell": {"a": 4.506, "b": 9.568, "c": 4.505}, "sites": [["Ta", "2a", 0, 0, 0], ["W", "2c", 0.5, 0, 0.5], ["W", "4i", 0, 0.3313, 0], ["W", "4j", 0, 0.168, 0.5]], "relaxed_in": "r²SCAN", "starting_structure": "a calculated one from the Alexandria database"}, "ground_state": {"method": "r²SCAN", "program": "dft", "energy_above_hull_meV_per_atom": 0, "magnetic_order": "none"}, "notes_on_the_results": {"notes": ["The plasma frequency is 6.31 eV along a, 6.25 along b and 6.11 along c, with a root mean square of 6.23. On their own k-mesh, these sums have 0.35 states per eV and atom at the Fermi level.", "The resistivity times λ is 11.3 × 10⁻¹⁶ Ω m² along a, 11.3 along b and 12.5 along c, with a harmonic mean of 11.7."]}, "run_times": {"this_property": ["r²SCAN single point with band energies, 3 runs (6 atoms, 432 k-points): from 15 s (bands at 138 k-points) to 18 s (bands at 320 k-points) on 4 vCPUs (AMD EPYC), summing to 50 s.", "r²SCAN single point with band energies, 2 runs (6 atoms, 432 k-points): 8 s (bands at 348 k-points) and 10 s (bands at 870 k-points) on 16 vCPUs (AMD EPYC).", "BoltzTraP2, band interpolation and Boltzmann transport, 3 runs (6 atoms, 6 bands): from 14 s (138 irreducible k-points) to 17 s (348 irreducible k-points) on 4 vCPUs (AMD EPYC), summing to 46 s.", "Together these used 11 vCPU-minutes."]}}